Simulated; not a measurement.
{"formula": "MgZnAl", "space_group": "Pnma", "property": "optical response and colour of a metal", "method": {"name": "r²SCAN", "program": "dft", "known_error": "In our tests on 21 metals, its reflectance near 633 nm missed the measured one by 4 percentage points in the median, but by 19 to 28 in copper, TiN and AuAl₂, and in an earlier test by 38 in VN."}, "notes": ["The spectrum is that of independent particles, without local fields or spin–orbit coupling. The free electrons' damping isn't calculated, but taken as 0.1 eV. The transitions between bands are smeared by 0.1 eV, and their lifetimes, which would smooth peaks and dips, are left out.", "A reflectance is a flat surface's at normal incidence, and the colour is that of its mirror reflection in daylight. They and ε are means over polarisations. The film is free-standing and has that mean ε, and the sunlight is AM1.5G. The sphere is far smaller than the wavelength, and a value for a range is a mean over photon energy. The dip is the lowest clear local minimum from 390 to 750 nm, and its place is only rough.", "The lowest plasmon is taken as the first energy at which ε₁ rises through zero with an ε₂ under 2, or under 5 if that zero is sharp. The strongest peak of energy loss can lie far higher. Over 8 eV ε₁ often grazes zero, so the plasmon can be many eV wide, and another zero could have counted. Its energy hasn't been tested against measurement."], "caution": "The crystal's structure or ground state is in some doubt; see the notes after the results.", "structure": {"cell": {"a": 6.666, "b": 4.091, "c": 7.733}, "sites": [["Mg", "4c", 0.0315, 0.25, 0.1676], ["Zn", "4c", 0.2635, 0.25, 0.8602], ["Al", "4c", 0.1444, 0.25, 0.5473]], "relaxed_in": "r²SCAN", "starting_structure": "a guess, made by putting other elements into another crystal's structure, and relaxing or resizing it with learned potentials"}, "values": {"unscreened_plasma_energy_of_free_electrons_eV": 5.95, "least_unscreened_plasma_energy_over_polarisations_eV": 4.48, "polarisation_of_plasmon_and_onset": "along b", "lowest_plasmon_eV": 13.27, "interband_onset_eV": null, "reflectance_percent": {"450 nm": 79, "550 nm": 75, "633 nm": 68, "650 nm": 68}, "permittivity_at_633_nm": {"ε1": -12, "ε2": 34}, "dip_in_reflectance": {"wavelength_nm": 720, "reflectance_percent": 68}, "interband_ε2": {"0.5 eV": 69, "0.75 eV": 62, "1 eV": 56, "1.25 eV": 67, "1.5 eV": 38, "2 eV": 33, "3 eV": 13, "5 eV": 2.3}, "plasmonic_quality_−ε1/ε2_at_633_nm": 0.34, "colour_CIELAB": {"L*": 89, "a*": -3, "b*": -4, "C*": 5}, "sunlight_absorbed_by_an_opaque_piece_percent": 25, "daylight_through_a_10_nm_film_percent": 9, "width_of_hyperbolic_range_eV": 0.0, "absorption_of_a_small_sphere_in_water_um2_per_um3": {"400 to 700 nm": 6.5, "700 to 1350 nm": 2.8}, "mean_interband_ε2_from_800_to_2500_nm": 60}, "ground_state": {"method": "r²SCAN", "program": "dft", "energy_above_hull_meV_per_atom": 2, "magnetic_order": "none"}, "notes_on_the_results": {"notes": ["The free electrons' plasma energy is 5.95 eV (6.4 along a, 6.8 along b and 4.5 along c). The plasmon is given for light polarised along b, where the crystal conducts best. That polarisation's ε₁ first rises through zero at 1.79 eV, but with an ε₂ of 25 that is too damped to count as a plasmon. The lowest zero that is sharp, or has little loss, is the plasmon at 13.27 eV.", "Up to 8 eV, the mean ε₂ of the transitions between bands has a local peak of 71 at 1.2 eV. For light polarised along b, the ε₂ of the transitions between bands is already over 1 at 0.3 eV, the lowest energy that is looked at, so no onset is given. A clear window, in which it stays under 1 just above the plasmon, is looked for only where the plasmon lies under 5 eV.", "At 633 nm, by axis, ε is −24 + 30i along a, 6.7 + 27i along b and −17 + 45i along c. Depending on the polarisation, it reflects 76% along a, 55% along b and 72% along c, a contrast of 21 points.", "The absorption of a small sphere of it in water has no strong, clear peak between 0.5 and 5 eV, but rises to 76 μm² per μm³ by 5 eV. The sphere's plasmon needs ε₁ near −3.5 and a small ε₂.", "From 0.52 eV to 1.23 eV, ε₁ is negative for one polarisation and positive for another, and that is the widest of several such stretches. But to count as hyperbolic it has to be larger in size than ε₂ in both, and no such range is 0.05 eV wide. Within that stretch it comes nearest at 1.00 eV, where ε is −25 + 72i along a, −21 + 41i along b and 33 + 65i along c.", "The remaining notes are on the crystal's structure and ground state.", "Learned potentials relaxed some other structures of this formula and put them higher, and DFT didn't calculate them, so one may still be lower."]}, "run_times": {"this_property": ["r²SCAN single point with independent-particle optics (12 atoms, 280 k-points, 63 empty bands, k·p interpolation between the k-points): 26 min on 4 vCPUs (AMD EPYC)."]}}